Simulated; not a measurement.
{"formula": "Zr4P3S", "space_group": "R-3m", "property": "Bader charges", "method": {"name": "r²SCAN, with Bader's analysis of the density", "program": "our DFT code", "known_error": "In our tests on over 100 crystals, our DFT code's and VASP's mean charges of an element differed by 0.01 e in the median, and by about 0.3 e at most, in perchlorates, where our DFT code's match a calculation with all the electrons."}, "notes": ["Sites are numbered by element in the order of the structure's list, and are given only where an element's atoms differ by 0.05 e or more.", "A Bader charge is not an oxidation state: in a salt it's usually smaller, and in an alloy it also counts how the atoms share the space.", "Our own script averages the atoms' charges, and gives any maximum of the density on a bond between two like atoms of a non-metal or metalloid to those atoms.", "Electrons between the atoms, as in an electride, count as an atom's unless the density has a maximum there."], "structure": {"cell": {"a": 3.734, "c": 36.886}, "sites": [["Zr", "6c", 0, 0, 0.1205], ["Zr", "6c", 0, 0, 0.3772], ["P", "3a", 0, 0, 0], ["P", "6c", 0, 0, 0.2503], ["S", "3b", 0, 0, 0.5]], "relaxed_in": "r²SCAN", "starting_structure": "a calculated one from the Alexandria database"}, "values": {"mean_charges_e": {"Zr": 1.72, "P": -1.81, "S": -1.47}, "charges_of_unlike_sites_e": {"P1": -1.66, "P2": -1.88}, "mean_basin_volumes_Å3": {"Zr": 13.8, "P": 23.2, "S": 23.9}}, "ground_state": {"method": "r²SCAN", "program": "our DFT code", "energy_above_hull_meV_per_atom": 83, "magnetic_order": "none"}, "repeats": [{"of": "Bader's analysis", "report": ["The program critic2 divided VASP's r²SCAN density of our DFT code's structure among the atoms by Bader's method.", "Bader charges, in e, as each element's mean: Zr +1.70, P −1.78 and S −1.46.", "Where an element's atoms differ, their charges by site are: P1 −1.64 and P2 −1.85."]}], "run_times": {"this_property": ["Our DFT code, r²SCAN single point with Bader charges (8 atoms, 675 k-points): 16 s on 4 vCPUs (Intel Xeon)."]}}